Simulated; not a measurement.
{"formula": "Gd(NO3)(OH)2", "space_group": "P2_1", "property": "relaxed structure and ground state", "method": {"name": "r²SCAN0", "program": "dft", "in_general": "The crystal is relaxed with density functional theory in a plane-wave PAW code, using r²SCAN0, a hybrid of r²SCAN with a quarter of exact exchange, with spin. DFT starts from a learned potential's guess (PET-MAD or PET-OMat) where that lies near the starting structure, and from the starting structure too where the guess goes far. A few collinear magnetic orders are tried wherever a moment survives, and the relaxation keeps the starting symmetry unless such an order lowers it. All this is at 0 K, for perfectly ordered crystals, without zero-point energy, spin–orbit coupling, a Hubbard U or long-range dispersion forces. Here r²SCAN relaxes each crystal first and searches its magnetic orders. r²SCAN0 then relaxes it again on a coarser k-mesh, and its energy is corrected to the usual mesh by the change that r²SCAN shows between the two. In HSE06, where we tested it, that leaves an error of about 2 meV per atom in an insulator, and up to 20 in a metal. Where both functionals give a crystal no moments and a gap of over 0.15 eV, and r²SCAN shows that the coarser mesh displaces its structure, that is corrected in the same way."}, "values": {"volume_Å3_per_atom": 9.96, "density_g_per_cm3": 4.69, "formation_energy_eV_per_atom": -1.598, "band_gap_eV": 6.95, "least_direct_gap_eV": 6.95, "magnetic_order": "antiferromagnetic", "net_spin_moment_μB_per_formula_unit": 0.0, "largest_atomic_spin_moment_μB": 6.92}, "structure": {"cell": {"a": 6.305, "b": 3.717, "c": 7.702, "beta": 96.72}, "sites": [["Gd", "2a", 0.2373, 0, 0.4082], ["N", "2a", 0.2788, 0.3729, 0.0722], ["H", "2a", 0.0929, 0.9982, 0.757], ["H", "2a", 0.3377, 0.4823, 0.6907], ["O", "2a", 0.0195, 0.006, 0.6407], ["O", "2a", 0.1559, 0.116, 0.0832], ["O", "2a", 0.3117, 0.5, 0.9344], ["O", "2a", 0.3709, 0.4949, 0.2144], ["O", "2a", 0.3777, 0.4942, 0.5745]], "relaxed_in": "r²SCAN0", "starting_structure": "a measured one from the Crystallography Open Database", "before_relaxation": {"space_group": "P2_1", "cell": {"a": 6.355, "b": 3.723, "c": 7.749, "beta": 96.92}, "sites": [["Gd", "2a", 0.2369, 0, 0.4086], ["N", "2a", 0.2769, 0.3697, 0.0728], ["H", "2a", 0.0838, 0.9987, 0.7533], ["H", "2a", 0.3261, 0.4976, 0.6797], ["O", "2a", 0.02, 0.0097, 0.6403], ["O", "2a", 0.1529, 0.1111, 0.0842], ["O", "2a", 0.3104, 0.5017, 0.9319], ["O", "2a", 0.371, 0.4787, 0.2138], ["O", "2a", 0.3785, 0.5037, 0.5749]]}}, "measured": ["Measured at an unlisted temperature: a = 6.355 Å, b = 3.723 Å, c = 7.749 Å and β = 96.92° (Song et al., Chemistry of Materials, 2017; COD 4002700). The relaxed volume is 1.5% smaller. In the measured cell, the relaxed fractional coordinates put every atom but H within 0.06 Å of its measured place, and every H within 0.13 Å. A measured place of H is often rough, above all where it was found with X-rays, which hardly see H and put it too near the atom that it is bonded to."], "notes_on_the_results": {"notes": ["Relaxed Gd(NO₃)(OH)₂: space group P2_1, 18 atoms in the primitive cell, 9.96 Å³ per atom, 4.69 g/cm³", "Neighbours: Gd has 9 O at 2.35 to 2.60 Å. N has 3 O (1 at 1.20, 1 at 1.24 and 1 at 1.26 Å). H1 has 1 O at 0.96 Å, and faces 1 O at 2.53 Å (O–H···O 157°). H2 has 1 O at 0.96 Å, and faces 1 O at 1.90 Å (O–H···O 169°). O1 and O5 have 1 H at 0.96 Å and 3 Gd at 2.35 to 2.48 Å. O2 has 1 N at 1.24 Å and 1 Gd at 2.53 Å. O3 has 1 N at 1.20 Å. O4 has 1 N at 1.26 Å and 2 Gd at 2.57 and 2.60 Å. The shortest Gd–Gd distance is 3.72 Å.", "The strongest bonds, judged by their lengths, form layers, and the shortest contact between those is H–O at 1.90 Å. Between atoms other than H it is O–O at 2.85 Å.", "DFT ends in this structure both from the starting structure and from a learned potential's guess. Those two relaxations were in r²SCAN, from whose result r²SCAN0 went on.", "Formation energy: −1.598 eV per atom, from hcp Gd (space group P6_3/mmc, antiferromagnetic in the lowest state that our search found in r²SCAN0, unlike the real metal), N₂ molecules, H₂ molecules and O₂ molecules.", "Magnetism: undecided, since r²SCAN0 can't rank its best parallel and opposed orders. The results here are for the one that is antiferromagnetic, with no net moment. Spins are opposed in all of the Gd–Gd pairs at 3.72 Å and in half at 3.92 Å. The spins form alternating (012) layers, 2.7 Å apart. The moments within atomic spheres, whose radii are about 0.4 of each atom's shortest bond and so grow with it, are Gd ±6.92 μB. r²SCAN searched the magnetic orders from ten collinear starts, and its best with opposed spins was then relaxed in r²SCAN0, as were parallel spins. In r²SCAN0 it lies 0.5 meV per Gd below them, which is too little to rank them. The order that can't be ranked against this one has a net moment. In r²SCAN itself, the best order with opposed spins lies 0.9 meV per Gd below parallel spins.", "r²SCAN had relaxed the crystal to 10.06 Å³ per atom.", "Band gap (r²SCAN0): 6.95 eV, direct. That is in the zone of the magnetic cell, which is twice as large as the crystal's primitive cell and folds its bands. The nitrate ion also absorbs light near 4.1 eV, by an excitation within the ion, which a band gap leaves out (in water at 303 nm: Holliman et al., 2017, Sci. Rep. 7, 11105). On this structure r²SCAN's gap is 4.31 eV, and direct."]}, "run_times": {"this_calculation": ["r²SCAN single point, 15 runs (spin-polarised): from 10 s (18 atoms, 36 k-points, light settings) to 18 s (18 atoms, 54 k-points) on 4 vCPUs (AMD EPYC), summing to 3.4 min.", "r²SCAN single point, 5 runs (spin-polarised): from 9 s (36 atoms, 18 k-points, light settings) to 96 s (36 atoms, 120 k-points) on 16 vCPUs, summing to 2.4 min.", "r²SCAN relaxation, 5 runs (spin-polarised): from 21 s (18 atoms, 54 k-points, 10 steps) to 94 s (36 atoms, 108 k-points, 2 steps) on 16 vCPUs, summing to 3.6 min.", "r²SCAN0 single point, 2 runs (spin-polarised): 69 s (18 atoms, 32 k-points) and 2.3 min (36 atoms, 16 k-points) on 16 vCPUs (Intel Xeon).", "PBEsol+U single point, 2 runs (spin-polarised): 8 s (18 atoms, 18 k-points) and 14 s (36 atoms, 8 k-points) on 4 vCPUs (AMD EPYC).", "r²SCAN0 single point, 2 runs (spin-polarised): 3.8 min (18 atoms, 32 k-points) and 11 min (36 atoms, 16 k-points) on 16 vCPUs (AMD EPYC).", "r²SCAN0 relaxation, 2 runs (spin-polarised, 7 steps): 82 s (18 atoms, 32 k-points) and 4.3 min (36 atoms, 16 k-points) on 16 vCPUs (AMD EPYC).", "r²SCAN single point with band energies, 3 runs (36 atoms, 120 k-points, spin-polarised): from 70 s (bands at 15 k-points) to 1.9 min (bands at 112 k-points) on 16 vCPUs, summing to 4.4 min.", "r²SCAN0 single point with band energies (36 atoms, 16 k-points, bands at 3 k-points, spin-polarised): 83 s on 16 vCPUs (AMD EPYC).", "Together these used 9.8 vCPU-hours."]}}